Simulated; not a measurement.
{"series": "Wurtzites with 8 Cd on cation sites, in a cell of 48 formula units, stress-free", "what_changes": "the host", "about": "These values are gathered from the members' own records, and the series may have further members that aren't given here. A pair of members is compared in the methods that have both. The methods disagree on it if two put it in opposite orders, each by more than any stated margin, and it's otherwise too close to tell if one is within that margin. Signs are counted likewise. A percentage is null where the mean size is within the margin. Agreement between methods doesn't show that they're right.", "quantities": [{"quantity": "the wurtzite phase's gap, in eV", "methods_and_checks": ["DFT, from structures that the learned potential PET-MAD proposed. Each semilocal functional has its own relaxations, and any other method is a single point on those of r²SCAN+rVV10. The gap counts a defect's level. The nearest checks against measurements follow. The HSE06 gap, against AlScN, AlBN, AlYN and ZnMgO films: 12% off on 13 values (mark 10%); the changes are 39% off; 7 of 8 go the right way. This missed our marks."], "members": [{"member": "ZnO", "r²SCAN+rVV10": 0.89, "r²SCAN": 0.94, "PBEsol": 0.43, "LDA": 0.49, "HSE06": 2.17}, {"member": "ZnS", "r²SCAN+rVV10": 2.48, "r²SCAN": 2.49, "PBEsol": 1.89, "LDA": 1.9, "HSE06": 3.18}], "agreement": {"margin": 0.03, "all methods": {"on_each_member's_sign": {"agree": 2, "disagree": 0}, "on_each_pair's_order": {"agree": 1, "disagree": 0}}, "r²SCAN against r²SCAN+rVV10": {"on_each_member's_sign": {"agree": 2, "disagree": 0}, "on_each_pair's_order": {"agree": 1, "disagree": 0}, "mean_difference": 0.03, "mean_absolute_difference_as_percent_of_the_mean_size": 1.8, "mean_absolute_difference_in_changes_between_members_as_percent_of_their_mean_size": 2.5}, "PBEsol against r²SCAN+rVV10": {"on_each_member's_sign": {"agree": 2, "disagree": 0}, "on_each_pair's_order": {"agree": 1, "disagree": 0}, "mean_difference": -0.525, "mean_absolute_difference_as_percent_of_the_mean_size": 31.2, "mean_absolute_difference_in_changes_between_members_as_percent_of_their_mean_size": 8.2}, "LDA against r²SCAN+rVV10": {"on_each_member's_sign": {"agree": 2, "disagree": 0}, "on_each_pair's_order": {"agree": 1, "disagree": 0}, "mean_difference": -0.49, "mean_absolute_difference_as_percent_of_the_mean_size": 29.1, "mean_absolute_difference_in_changes_between_members_as_percent_of_their_mean_size": 11.3}, "HSE06 against r²SCAN+rVV10": {"on_each_member's_sign": {"agree": 2, "disagree": 0}, "on_each_pair's_order": {"agree": 1, "disagree": 0}, "mean_difference": 0.99, "mean_absolute_difference_as_percent_of_the_mean_size": 58.8, "mean_absolute_difference_in_changes_between_members_as_percent_of_their_mean_size": 36.5}}}, {"quantity": "the barrier to uniform reversal by the layered hexagonal structure, in meV per formula unit", "methods_and_checks": ["DFT, from structures that the learned potential PET-MAD proposed. Each semilocal functional has its own relaxations, and any other method is a single point on those of r²SCAN+rVV10. A barrier is its top over the starting state, so it leaves out the larger climb from any lower structure on the way. Barriers have no measured values. The nearest checks against measurements follow, for r²SCAN+rVV10. The steepest slope of a uniform reversal's energy against its polarisation, in stress-free cells, against alloy films' coercive fields: 4.0 times as large on 9 values (mark 50%). This missed our marks. In clamped AlScN it's 6 times. Films switch by nuclei and moving walls. That slope's relative changes, against those of coercive fields: the changes are 39% off; 12 of 14 go the right way. This met our marks."], "members": [{"member": "ZnO", "r²SCAN+rVV10": 102.0, "r²SCAN": 113.1, "PBEsol": 115.3, "LDA": 117.6, "HSE06": 127.4}, {"member": "ZnS", "r²SCAN+rVV10": 318.7, "r²SCAN": 318.9, "PBEsol": 314.0, "LDA": 332.4, "HSE06": 312.4}], "agreement": {"margin": 2.0, "all methods": {"on_each_member's_sign": {"agree": 2, "disagree": 0}, "on_each_pair's_order": {"agree": 1, "disagree": 0}}, "r²SCAN against r²SCAN+rVV10": {"on_each_member's_sign": {"agree": 2, "disagree": 0}, "on_each_pair's_order": {"agree": 1, "disagree": 0}, "mean_difference": 5.65, "mean_absolute_difference_as_percent_of_the_mean_size": 2.7, "mean_absolute_difference_in_changes_between_members_as_percent_of_their_mean_size": 5.0}, "PBEsol against r²SCAN+rVV10": {"on_each_member's_sign": {"agree": 2, "disagree": 0}, "on_each_pair's_order": {"agree": 1, "disagree": 0}, "mean_difference": 4.3, "mean_absolute_difference_as_percent_of_the_mean_size": 4.3, "mean_absolute_difference_in_changes_between_members_as_percent_of_their_mean_size": 8.3}, "LDA against r²SCAN+rVV10": {"on_each_member's_sign": {"agree": 2, "disagree": 0}, "on_each_pair's_order": {"agree": 1, "disagree": 0}, "mean_difference": 14.6, "mean_absolute_difference_as_percent_of_the_mean_size": 7.0, "mean_absolute_difference_in_changes_between_members_as_percent_of_their_mean_size": 0.9}, "HSE06 against r²SCAN+rVV10": {"on_each_member's_sign": {"agree": 2, "disagree": 0}, "on_each_pair's_order": {"agree": 1, "disagree": 0}, "mean_difference": 9.55, "mean_absolute_difference_as_percent_of_the_mean_size": 7.5, "mean_absolute_difference_in_changes_between_members_as_percent_of_their_mean_size": 14.6}}}, {"quantity": "the barrier on the lowest free path found, in meV per formula unit", "methods_and_checks": ["DFT, from structures that the learned potential PET-MAD proposed. Each semilocal functional has its own relaxations, and any other method is a single point on those of r²SCAN+rVV10. A barrier is its top over the starting state, so it leaves out the larger climb from any lower structure on the way. On a free path the rows of atoms needn't reverse in step, so its barrier depends on the cell's size. The main method is r²SCAN+rVV10. The other methods have only the saddle that is highest in the main one. Barriers have no measured values. The nearest checks against measurements follow, for r²SCAN+rVV10. The steepest slope of a uniform reversal's energy against its polarisation, in stress-free cells, against alloy films' coercive fields: 4.0 times as large on 9 values (mark 50%). This missed our marks. In clamped AlScN it's 6 times. Films switch by nuclei and moving walls. That slope's relative changes, against those of coercive fields: the changes are 39% off; 12 of 14 go the right way. This met our marks."], "members": [{"member": "ZnO", "r²SCAN+rVV10": 59.4, "r²SCAN": 54.9, "PBEsol": 53.0, "LDA": 59.7, "HSE06": 50.5}, {"member": "ZnS", "r²SCAN+rVV10": 83.2, "r²SCAN": 76.3, "PBEsol": 76.1, "LDA": 85.2, "HSE06": 69.7}], "agreement": {"margin": 2.0, "all methods": {"on_each_member's_sign": {"agree": 2, "disagree": 0}, "on_each_pair's_order": {"agree": 1, "disagree": 0}}, "r²SCAN against r²SCAN+rVV10": {"on_each_member's_sign": {"agree": 2, "disagree": 0}, "on_each_pair's_order": {"agree": 1, "disagree": 0}, "mean_difference": -5.7, "mean_absolute_difference_as_percent_of_the_mean_size": 8.0, "mean_absolute_difference_in_changes_between_members_as_percent_of_their_mean_size": 10.1}, "PBEsol against r²SCAN+rVV10": {"on_each_member's_sign": {"agree": 2, "disagree": 0}, "on_each_pair's_order": {"agree": 1, "disagree": 0}, "mean_difference": -6.75, "mean_absolute_difference_as_percent_of_the_mean_size": 9.5, "mean_absolute_difference_in_changes_between_members_as_percent_of_their_mean_size": 2.9}, "LDA against r²SCAN+rVV10": {"on_each_member's_sign": {"agree": 2, "disagree": 0}, "on_each_pair's_order": {"agree": 1, "disagree": 0}, "mean_difference": 1.15, "mean_absolute_difference_as_percent_of_the_mean_size": 1.6, "mean_absolute_difference_in_changes_between_members_as_percent_of_their_mean_size": 7.1}, "HSE06 against r²SCAN+rVV10": {"on_each_member's_sign": {"agree": 2, "disagree": 0}, "on_each_pair's_order": {"agree": 1, "disagree": 0}, "mean_difference": -11.2, "mean_absolute_difference_as_percent_of_the_mean_size": 15.7, "mean_absolute_difference_in_changes_between_members_as_percent_of_their_mean_size": 19.3}}}, {"quantity": "the polarisation that reverses by the layered hexagonal structure, in μC/cm²", "methods_and_checks": ["DFT, from structures that the learned potential PET-MAD proposed. Each semilocal functional has its own relaxations, and any other method is a single point on those of r²SCAN+rVV10. The nearest checks against measurements follow, for r²SCAN+rVV10. The polarisation, against the remanent one of AlScN, AlBN, AlYN, AlGdN, GaScN and ZnMgO films: 7% off on 15 values (mark 10%); the changes are 37% off; 6 of 6 go the right way. This met our marks."], "members": [{"member": "ZnO", "r²SCAN+rVV10": 81.3, "r²SCAN": 80.8, "PBEsol": 81.8, "LDA": 84.3}, {"member": "ZnS", "r²SCAN+rVV10": 62.1, "r²SCAN": 61.5, "PBEsol": 62.4, "LDA": 64.0}], "agreement": {"margin": 0.3, "all methods": {"on_each_member's_sign": {"agree": 2, "disagree": 0}, "on_each_pair's_order": {"agree": 1, "disagree": 0}}, "r²SCAN against r²SCAN+rVV10": {"on_each_member's_sign": {"agree": 2, "disagree": 0}, "on_each_pair's_order": {"agree": 1, "disagree": 0}, "mean_difference": -0.55, "mean_absolute_difference_as_percent_of_the_mean_size": 0.8, "mean_absolute_difference_in_changes_between_members_as_percent_of_their_mean_size": 0.5}, "PBEsol against r²SCAN+rVV10": {"on_each_member's_sign": {"agree": 2, "disagree": 0}, "on_each_pair's_order": {"agree": 1, "disagree": 0}, "mean_difference": 0.4, "mean_absolute_difference_as_percent_of_the_mean_size": 0.6, "mean_absolute_difference_in_changes_between_members_as_percent_of_their_mean_size": 1.0}, "LDA against r²SCAN+rVV10": {"on_each_member's_sign": {"agree": 2, "disagree": 0}, "on_each_pair's_order": {"agree": 1, "disagree": 0}, "mean_difference": 2.45, "mean_absolute_difference_as_percent_of_the_mean_size": 3.4, "mean_absolute_difference_in_changes_between_members_as_percent_of_their_mean_size": 5.7}}}]}